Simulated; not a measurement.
{"formula": "Ag2TeSeS2", "space_group": "Cc", "property": "surface energy and band edges", "of": {"face": "(0 1 0)", "termination": "S, with Ag at 1.27 Å beneath it as cut"}, "method": {"name": "r²SCAN+rVV10 on a slab, with HSE06 for the band edges that are marked so", "program": "dft", "known_error": "In our tests on ten faces, ionisation energies were on average 0.4 eV off in HSE06 and 0.8 in r²SCAN, and up to 1.1 and 1.7 too low (MgO), and seven faces' affinities 0.3 and 0.4 eV off on average, and up to 0.9 and 1.2; the surface energy is untested."}, "notes": ["The cut isn't flat, but goes round some atoms.", "The cut breaks 8.3 Ag–S (2.67 to 2.75 Å) and 4.2 Ag–Se (2.78 Å) bonds per nm², for the two new faces together.", "The slab is bare and stoichiometric. A learned potential (PET-OMat) chose its cut and starting positions, from which r²SCAN+rVV10 relaxed it, with its middle held. A reconstruction may have been missed.", "The values leave out spin–orbit coupling.", "The remaining notes are on the crystal's structure and ground state.", "r²SCAN+rVV10 puts Cu's and Ag's filled d levels too high, so such a compound's gap is typically 0.6 to 1.1 eV too narrow, and can close."], "values": {"surface_energy_J_per_m2": 0.44, "ionisation_energy_eV": 5.86, "electron_affinity_eV": 4.61, "ionisation_energy_hse06_eV": 6.26, "electron_affinity_hse06_eV": 4.37, "gap_at_face_eV": 1.25, "tensile_surface_stress_averaged_over_directions_N_per_m": 0.0, "outer_atoms_move_out_from_slab_middle_A": {"S": -0.06}}, "structure": {"cell": {"a": 6.914, "b": 11.698, "c": 7.615, "beta": 113.77}, "sites": [["Ag", "4a", 0, 0.0663, 0], ["Ag", "4a", 0.0066, 0.2803, 0.4953], ["Te", "4a", 0.0223, 0.4003, 0.9991], ["Se", "4a", 0.2694, 0.116, 0.6681], ["S", "4a", 0.2272, 0.2358, 0.1386], ["S", "4a", 0.2601, 0.4576, 0.698]], "relaxed_in": "r²SCAN+rVV10", "starting_structure": "a calculated one from the Open Quantum Materials Database", "slab": {"atoms": 36, "thickness_A": 17.5, "surface_cell": {"a": 6.91, "b": 7.96, "gamma": 61.1}}}, "ground_state": {"method": "r²SCAN+rVV10", "program": "dft", "energy_above_hull_meV_per_atom": 4, "magnetic_order": "none"}, "notes_on_the_results": {"notes": ["Another cut of this face gives 0.51 J/m²."]}, "run_times": {"this_property": ["The learned potential PET-OMat, first guess at the structure, which DFT may not use (12 atoms): 11 s on 4 vCPUs (Intel Xeon).", "The learned potential PET-OMat, screening and relaxations of candidate slabs, 5 runs (at most 128 atoms): from 63 s (1 face) to 6.3 min (15 faces) on 16 vCPUs (AMD EPYC), summing to 13 min.", "r²SCAN+rVV10 single point, 27 runs: from 13 s (36 atoms, 9 k-points, cell with vacuum) to 7.7 min (120 atoms, 24 k-points, cell with vacuum) on 16 vCPUs (AMD EPYC), summing to 39 min.", "r²SCAN+rVV10 single point, 9 runs: from 16 s (12 atoms, 36 k-points) to 41 s (24 atoms, 9 k-points, cell with vacuum) on 4 vCPUs, summing to 4.3 min.", "r²SCAN+rVV10 relaxation in a fixed cell, 6 runs (cell with vacuum): from 30 s (36 atoms, 9 k-points, 7 steps) to 3.0 min (72 atoms, 6 k-points, 7 steps) on 16 vCPUs (AMD EPYC), summing to 6.1 min.", "r²SCAN+rVV10 single point with band energies, 3 runs (cell with vacuum): from 39 s (36 atoms, 9 k-points, bands at 20 k-points) to 2.8 min (72 atoms, 6 k-points, bands at 17 k-points) on 16 vCPUs (AMD EPYC), summing to 4.4 min.", "r²SCAN+rVV10 single point with band energies, 2 runs (12 atoms, bands at 1 k-point): 12 s (3×3×3 k-mesh) and 21 s (63 k-points) on 4 vCPUs (Intel Xeon).", "HSE06 single point with band energies (12 atoms, 63 k-points, bands at 4 k-points): 42 s on 16 vCPUs (AMD EPYC).", "HSE06 single point, 3 runs (cell with vacuum): from 37 s (24 atoms, 4 k-points) to 81 s (48 atoms, 2 k-points) on 16 vCPUs (AMD EPYC), summing to 2.6 min.", "Together these used 18 vCPU-hours.", "These runs were for 10 cuts of its faces together."]}}